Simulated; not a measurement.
{"formula": "Ti3Ni2Al3", "space_group": "P-62m", "property": "optical response and colour of a metal", "method": {"name": "r²SCAN", "program": "dft", "known_error": "In our tests on 21 metals, its reflectance near 633 nm missed the measured one by 4 percentage points in the median, but by 19 to 28 in copper, TiN and AuAl₂, and in an earlier test by 38 in VN."}, "notes": ["The spectrum is that of independent particles, without local fields or spin–orbit coupling. The free electrons' damping isn't calculated, but taken as 0.1 eV. The transitions between bands are smeared by 0.1 eV, and their lifetimes, which would smooth peaks and dips, are left out.", "A reflectance is a flat surface's at normal incidence, and the colour is that of its mirror reflection in daylight. They and ε are means over polarisations. The film is free-standing and has that mean ε, and the sunlight is AM1.5G. The sphere is far smaller than the wavelength, and a value for a range is a mean over photon energy. The dip is the lowest clear local minimum from 390 to 750 nm, and its place is only rough.", "The lowest plasmon is taken as the first energy at which ε₁ rises through zero with an ε₂ under 2, or under 5 if that zero is sharp. The strongest peak of energy loss can lie far higher. Over 8 eV ε₁ often grazes zero, so the plasmon can be many eV wide, and another zero could have counted. Its energy hasn't been tested against measurement."], "values": {"unscreened_plasma_energy_of_free_electrons_eV": 2.92, "least_unscreened_plasma_energy_over_polarisations_eV": 2.22, "polarisation_of_plasmon_and_onset": "along c", "lowest_plasmon_eV": 16.1, "interband_onset_eV": null, "reflectance_percent": {"450 nm": 54, "550 nm": 58, "633 nm": 62, "650 nm": 62}, "permittivity_at_633_nm": {"ε1": -5.8, "ε2": 27}, "dip_in_reflectance": {"wavelength_nm": 390, "reflectance_percent": 45}, "interband_ε2": {"0.5 eV": 60, "0.75 eV": 43, "1 eV": 50, "1.25 eV": 47, "1.5 eV": 33, "2 eV": 25, "3 eV": 12, "5 eV": 9.3}, "plasmonic_quality_−ε1/ε2_at_633_nm": 0.22, "colour_CIELAB": {"L*": 81, "a*": 1, "b*": 3, "C*": 4}, "sunlight_absorbed_by_an_opaque_piece_percent": 39, "daylight_through_a_10_nm_film_percent": 21, "width_of_hyperbolic_range_eV": 0.0, "absorption_of_a_small_sphere_in_water_um2_per_um3": {"400 to 700 nm": 15, "700 to 1350 nm": 3.8}, "mean_interband_ε2_from_800_to_2500_nm": 46}, "structure": {"cell": {"a": 6.713, "c": 3.016}, "sites": [["Ti", "3f", 0.4151, 0, 0], ["Ni", "2d", "1/3", "2/3", 0.5], ["Al", "3g", 0.7645, 0, 0.5]], "relaxed_in": "r²SCAN", "starting_structure": "a calculated one from the Alexandria database"}, "ground_state": {"method": "r²SCAN", "program": "dft", "energy_above_hull_meV_per_atom": 59, "magnetic_order": "none"}, "notes_on_the_results": {"notes": ["The free electrons' plasma energy is 2.92 eV (2.2 across c and 4.0 along c). The plasmon is given for light polarised along c, where the crystal conducts best. That polarisation's ε₁ first rises through zero at 0.74 eV, but with an ε₂ of 49 that is too damped to count as a plasmon. The lowest zero that is sharp, or has little loss, is the plasmon at 16.10 eV.", "For light polarised along c, the ε₂ of the transitions between bands is already over 1 at 0.3 eV, the lowest energy that is looked at, so no onset is given. A clear window, in which it stays under 1 just above the plasmon, is looked for only where the plasmon lies under 5 eV.", "At 633 nm, depending on the polarisation, it reflects 64% across c and 57% along c, a contrast of 7 points.", "Between 0.5 and 5 eV, a small sphere of it in water absorbs with its most prominent peak at 3.08 eV, where its cross-section for each volume is 28 μm² per μm³ and ε is −2.4 + 10i for the polarisation that absorbs most. By 5 eV that cross-section has risen further, to 55. The sphere's plasmon needs ε₁ near −3.5 and a small ε₂.", "From 2.16 eV to 2.77 eV, ε₁ is negative for one polarisation and positive for another, and that is the widest of several such stretches. But to count as hyperbolic it has to be larger in size than ε₂ in both, and no such range is 0.05 eV wide. Within that stretch it comes nearest at 2.44 eV, where ε is −7.1 + 18i across c and 3.9 + 18i along c."]}, "run_times": {"this_property": ["r²SCAN single point with independent-particle optics (8 atoms, 686 k-points, 104 bands, k·p interpolation between the k-points): 67 s on 4 vCPUs (AMD EPYC)."]}}